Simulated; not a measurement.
{"formula": "Bi2GeO5", "space_group": "Cmc2_1", "property": "surface energy and band edges", "of": {"face": "(1 1 0)", "termination": "O, with Bi at 0.15 Å and Ge at 0.54 Å beneath it as cut"}, "method": {"name": "r²SCAN on a slab, with HSE06 for the band edges that are marked so", "program": "dft", "known_error": "In our tests on ten faces, ionisation energies were on average 0.4 eV off in HSE06 and 0.8 in r²SCAN, and up to 1.1 and 1.7 too low (MgO), and seven faces' affinities 0.3 and 0.4 eV off on average, and up to 0.9 and 1.2; the surface energy is untested."}, "notes": ["The band edges are the crystal's own, and leave out the face's states in the gap.", "The cut breaks 8.9 Bi–O (2.31 to 2.57 Å) and 4.4 Ge–O (1.80 Å) bonds per nm², for the two new faces together.", "The slab is bare and stoichiometric. A learned potential (PET-OMat) chose its cut and starting positions, from which r²SCAN relaxed it, with its middle held. A reconstruction may have been missed.", "The remaining notes are on the crystal's structure and ground state.", "With spin–orbit coupling a gap in r²SCAN is usually too narrow, so it needn't be nearer the real one than the gap without."], "caution": "The crystal's structure or ground state is in some doubt; see the notes after the results.", "values": {"surface_energy_J_per_m2": 0.93, "ionisation_energy_eV": 5.91, "electron_affinity_eV": 2.9, "ionisation_energy_hse06_eV": 6.39, "electron_affinity_hse06_eV": 2.63, "gap_at_face_eV": 2.9, "filled_surface_states_above_valence_top_eV": 0.11, "tensile_surface_stress_averaged_over_directions_N_per_m": -1.0, "outer_atoms_move_out_from_slab_middle_A": {"O": -0.32}}, "structure": {"cell": {"a": 15.722, "b": 5.52, "c": 5.402}, "sites": [["Bi", "8b", 0.1684, 0.2194, 0], ["Ge", "4a", 0, 0.3138, 0.4577], ["O", "4a", 0, 0.4164, 0.7717], ["O", "8b", 0.0959, 0.1682, 0.4064], ["O", "8b", 0.2481, 0.0147, 0.7235]], "relaxed_in": "r²SCAN", "starting_structure": "a calculated one from the Materials Project", "slab": {"atoms": 48, "thickness_A": 15.6, "surface_cell": {"a": 5.4, "b": 8.33, "gamma": 90.0}}}, "ground_state": {"method": "r²SCAN", "program": "dft", "energy_above_hull_meV_per_atom": 8, "magnetic_order": "none"}, "notes_on_the_results": {"notes": ["The values leave out spin–orbit coupling, which takes the crystal's gap from 3.01 to 2.74 eV, and can move both band edges.", "Another cut of this face gives 0.74 J/m².", "The remaining notes are on the crystal's structure and ground state.", "Learned potentials relaxed some other structures of this formula and put them higher, and DFT didn't calculate them, so one may still be lower.", "Without spin–orbit coupling, a wide gap in r²SCAN of an oxide of Bi is typically within about 10% of the measured edge of absorption."]}, "run_times": {"this_property": ["The learned potential PET-OMat, first guess at the structure, which DFT may not use (16 atoms): 9 s on 4 vCPUs (AMD EPYC).", "The learned potential PET-OMat, screening and relaxations of candidate slabs, 4 runs (at most 128 atoms): from 81 s (1 face) to 7.1 min (13 faces) on 16 vCPUs, summing to 13 min.", "r²SCAN relaxation in a fixed cell, 6 runs (6 k-points, cell with vacuum): from 53 s (32 atoms, 8 steps) to 14 min (48 atoms, 13 steps) on 16 vCPUs (AMD EPYC), summing to 27 min.", "r²SCAN single point, 12 runs: from 16 s (32 atoms, 36 k-points) to 18 min (96 atoms, 49 k-points, cell with vacuum) on 16 vCPUs, summing to 30 min.", "r²SCAN single point, 7 runs: from 9 s (16 atoms, 80 k-points) to 53 s (32 atoms, 6 k-points, cell with vacuum) on 4 vCPUs (AMD EPYC), summing to 3.4 min.", "r²SCAN single point with band energies, 3 runs (cell with vacuum): from 86 s (48 atoms, 12 k-points, bands at 22 k-points) to 6.5 min (80 atoms, 8 k-points, bands at 18 k-points) on 16 vCPUs (AMD EPYC), summing to 9.5 min.", "r²SCAN single point with band energies, 2 runs (16 atoms, bands at 1 k-point): 17 s (24 k-points) and 20 s (36 k-points) on 4 vCPUs (Intel Xeon).", "HSE06 single point, 4 runs: from 34 s (16 atoms, 24 k-points) to 29 min (48 atoms, 6 k-points, cell with vacuum) on 16 vCPUs (AMD EPYC), summing to 37 min.", "Together these used 32 vCPU-hours.", "These runs were for 5 cuts of its faces together."]}}